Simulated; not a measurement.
{"formula": "Zn2SiS4", "space_group": "I-42m", "property": "elastic stiffness", "method": {"name": "r²SCAN, from the stresses under strains of about 1% with the atoms relaxed, at 0 K", "program": "dft", "known_error": "In our tests of r²SCAN on semiconductors and insulators without moments, the bulk modulus was typically 6% from the measured one (167 crystals), and the shear modulus 4%, mostly too high (57)."}, "notes": ["The constants are the independent ones, in Voigt's notation, with x along a and y in the plane of a and b.", "The first three moduli are a polycrystal's, as Hill's means of Reuss's and Voigt's bounds, and they give the sound speeds and the Debye temperature. The hydrostatic bulk modulus is a single crystal's, in the limit of zero pressure. The minimum conductivity is Cahill's estimate of what vibrations alone would carry in the same solid fully disordered, at high temperature, and isn't the crystal's.", "An elastically stable crystal can still have unstable vibrations.", "The remaining notes are on the crystal's structure and ground state.", "The gap in r²SCAN is typically 20 to 30% too narrow, by our tests."], "values": {"bulk_modulus_GPa": 50.8, "shear_modulus_GPa": 28.9, "young_modulus_GPa": 73.0, "poisson_ratio": 0.26, "elastically_stable": true, "elastic_constants_GPa": {"C11": 76.5, "C12": 27.3, "C13": 44.4, "C33": 76.1, "C44": 44.8, "C66": 32.7}, "density_g_per_cm3": 3.29, "hydrostatic_bulk_modulus_GPa": 50.4, "bulk_modulus_bounds_GPa": [50.4, 51.3], "shear_modulus_bounds_GPa": [25.9, 32.0], "universal_anisotropy_index": 1.2, "bulk_over_shear_modulus": 1.76, "young_moduli_along_x_y_z_GPa": [50.6, 50.6, 38.1], "linear_compressibilities_along_x_y_z_per_TPa": [8.01, 8.01, 3.79], "longitudinal_sound_speed_km_per_s": 5.21, "transverse_sound_speed_km_per_s": 2.96, "mean_sound_speed_km_per_s": 3.29, "debye_temperature_K": 357, "minimum_lattice_thermal_conductivity_W_per_m_K": 0.82}, "structure": {"cell": {"a": 5.47, "c": 9.676}, "sites": [["Zn", "4d", 0, 0.5, 0.25], ["Si", "2a", 0, 0, 0], ["S", "8i", 0.2352, 0.2352, 0.1146]], "relaxed_in": "r²SCAN", "starting_structure": "a calculated one, made by putting other elements into a structure from the Materials Project or the Crystallography Open Database and relaxing it with the learned potential PET-OMat"}, "ground_state": {"method": "r²SCAN", "program": "dft", "energy_above_hull_meV_per_atom": 5, "magnetic_order": "none"}, "run_times": {"this_property": ["r²SCAN relaxation in a fixed cell for the elastic constants, 4 runs (7 atoms, 147 k-points): from 10 s (2 steps) to 34 s (5 steps) on 4 vCPUs (Intel Xeon), summing to 82 s.", "r²SCAN relaxation in a fixed cell for the elastic constants (7 atoms, 147 k-points, 5 steps): 7 s on 16 vCPUs (AMD EPYC).", "Together these used 7.3 vCPU-minutes."]}}